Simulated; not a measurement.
{"formula": "SrCu2Sn2", "space_group": "C2/m", "property": "phonon-limited electrical resistivity", "method": {"name": "Harmonic phonons and their coupling to the electrons by linear response in PBEsol, with spin–orbit coupling, and then the Boltzmann equation, whose result our own script scales to the converged plasma energy", "program": "dft", "known_error": "In our tests on 16 heavy metals it gave 0.6 to 1.3 times the measured resistivities, and typically 0.85 times."}, "notes": ["The mesh of phonons stands for a supercell 11 Å wide. The electrons' smearing of 0.4 eV, with which the phonons were calculated, can hide a weak charge-density wave. For the sums over the Fermi surface, the phonons and their coupling were interpolated onto a much denser mesh.", "The resistivity that is given without an axis is the inverse of the conductivity's mean over directions, the mean free path is a mean too, and the plasma energy a root mean square.", "In our tests on 19 superconductors, which were without spin–orbit coupling, λ in PBEsol missed the value inferred from experiment by a factor of 1.4 on average.", "It's in PBEsol since we don't run r²SCAN's linear response with spin–orbit coupling."], "caution": "Some of these results are doubtful; see the notes after them.", "values": {"resistivity_300K_microohm_cm": 18, "principal_resistivity_300K_microohm_cm": [14, 17, 24], "directions_of_principal_resistivity": ["at 4° to a", "along b", "at 22° to c"], "resistivity_rise_300K_percent_per_K": 0.35, "resistivity_77K_microohm_cm": 3.5, "resistivity_of_8nm_wire_along_best_of_three_axes_300K_microohm_cm": 28, "current_weighted_mean_free_path_300K_nm": 9.3, "drude_lifetime_300K_fs": 12, "electronic_thermal_conductivity_by_wiedemann_franz_300K_W_per_m_K": 42, "plasma_energy_eV": 4.9, "principal_plasma_energy_eV": [4.1, 5.1, 5.4], "directions_of_principal_plasma_energy": ["at 22° to c", "along b", "at 4° to a"], "root_mean_square_fermi_speed_1e6_m_per_s": 0.72, "states_of_both_spins_at_fermi_level_per_eV_per_atom": 0.38, "electron_phonon_coupling_lambda": 0.36, "transport_electron_phonon_coupling": 0.36, "phonon_energy_below_which_half_of_the_transport_coupling_lies_meV": 11, "phonon_energy_below_which_half_of_the_resistivity_at_77K_lies_meV": 10}, "structure": {"cell": {"a": 11.261, "b": 4.305, "c": 4.846, "beta": 107.93}, "sites": [["Sr", "2a", 0, 0, 0], ["Cu", "4i", 0.2592, 0, 0.862], ["Sn", "4i", 0.3533, 0, 0.4262]], "relaxed_in": "r²SCAN", "starting_structure": "a calculated one from the Materials Project"}, "ground_state": {"method": "r²SCAN", "program": "dft", "energy_above_hull_meV_per_atom": 0, "magnetic_order": "none"}, "notes_on_the_results": {"notes": ["The values aren't for the structure given, but for the one to which it relaxes again in PBEsol without spin–orbit coupling, where its volume is 2.8% smaller.", "In μΩ cm, the resistivity is 1207 times the transport coupling, λ_tr, over the square of the plasma energy in eV, times 0.98 for how fully 300 K excites the phonons, and times 0.99 for the rest: the current favours the states that scatter least, and the bands change within kT of the Fermi level. The rise with temperature and the value at 77 K are by Ziman's formula, which at 77 K lay 10 to 80% above the full Boltzmann equation in our tests.", "The wire is a square one along a, the best of three directions at right angles, whose walls scatter every electron diffusely. Wires in other directions may differ: in our two tests on cubic metals, they gave up to 7% more in NiAl, and about twice as much in ReO₃.", "The mean free path isn't scaled to the converged plasma energy, and its convergence with the mesh for the Fermi surface wasn't checked. With an eighth of the points on the mesh for the Fermi surface, the resistivity comes out within 1%, and the wire's differs by 1%. The full mesh's density of states is within 3% of the converged one. The phonons' own mesh wasn't refined. The phonons were calculated directly at none of the wavevectors that would double the primitive cell, so an instability there could be missed.", "The remaining notes are on the crystal's structure and ground state.", "Learned potentials relaxed some other structures of this formula and put them higher, and DFT didn't calculate them, so one may still be lower."]}, "run_times": {"this_property": ["PBEsol single point, 2 runs (5 atoms): 4 s (100 k-points) and 15 s (800 k-points) on 4 vCPUs (AMD EPYC).", "PBEsol relaxation (5 atoms, 360 k-points, 5 steps): 13 s on 4 vCPUs (AMD EPYC).", "PBEsol+SOC DFPT electron–phonon coupling with its ground state, Boltzmann resistivity and Eliashberg equations (5 atoms, 405 k-points, 15-point q-mesh, 7,680-point fine k- and q-mesh): 2.8 h on 60 vCPUs (Intel Xeon).", "Together these used 169 vCPU-hours."]}}